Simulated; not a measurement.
{"step": "AlHBr* → AlH* + Br*", "face": "W(110)", "about": "Part of a network of reactions for the thermal atomic layer deposition of W on itself. The slab was cut from the crystal at rev-vdW-DF2's lattice (a = 3.172 Å), and is 6.7 Å thick, with its lowest 50% of atoms held. In rev-vdW-DF2's tests of this slab with Cl, CO and an adatom, a finer k-mesh than the energies' moved an energy of adsorption by up to 0.04 eV (2.1%), a wider cell (where the site was the same) by 0.010 eV (0.5%), and more held layers by 0.02 eV (0.8%), where the percentages are of those energies' mean size.", "method": "Plane-wave PAW DFT in our DFT code. rev-vdW-DF2 made the structures and vibrations, from starts that learned potentials proposed, and r²SCAN+rVV10, optB88-vdW and RPBE are single points on those structures. optB88-vdW is close kin to rev-vdW-DF2, so their agreement shows little, and RPBE has no dispersion, so it binds large fragments too weakly. A star marks what is adsorbed. Each fragment is alone in its cell on a clean face, where a film that grows is crowded and rough. Energies are electronic, with no zero-point energy unless they say so. The slab is W64, with its lowest 32 atoms held, in a cell of 1.14 nm² by 22.5 Å, with a dipole correction. Its k-mesh is 3×3 for structures and 3×3 for energies, which are extrapolated from a Gaussian smearing of 0.2 eV. Each energy had a search for lower electronic states. rev-vdW-DF2's also tested for a magnet, and the other methods have spin only where it found one. Wavenumbers are with the slab held still, so by the reduced mass the stretch of a bond to one of its atoms is too low, by up to about half where that atom is much the lighter. Reactants and products are each at their lowest found, and apart, from runs that aren't among those timed here. Atoms count as bonded within 1.22 times the sum of their covalent radii plus 0.1 Å, and hollows of different stacking aren't told apart.", "search": "The learned potential PET-MAD began 18 scans and 40 guesses with the bonds half made, and refined the lowest, which it also tried at 24 other places. Another learned potential climbed from 32 copies of the lowest tops. DFT tried 4 of the lowest paths, and a lower one may exist. Moves between sites and conformers are taken to be faster than the step. One calculator jumped between all these structures, which is the likely cause of any warning on its trajectory's energy.", "known_errors": ["Against 15 barriers of small molecules on Ru, Rh, Ir and NiAl, derived from measurements (three are those of functionals that match molecular beams, one of them RPBE), the mean absolute error was 0.41 eV (46% of the mean size) in rev-vdW-DF2, 0.50 (55%) in r²SCAN+rVV10, 0.35 (39%) in optB88-vdW and 0.16 (18%) in RPBE. On average rev-vdW-DF2 put the 7 from the gas 0.56 eV (77%) too low, the 5 splittings on the surface 0.29 eV (31%) too low and the 3 recombinations 0.28 eV (22%) too high. In rev-vdW-DF2, 29 differences between them of over 0.2 eV (0.87 on average) were 58% off, and 86% had the right sign. So rev-vdW-DF2 missed our pass mark (0.2 eV and 25%, with differences under 50% off and 85% right in sign). RPBE met it. Trends between faces are barely tested. No measured case had a halogen, a precursor or a large ligand, or was on Mo or a silicide.", "In all 26 whole reactions that were checked against tabulated enthalpies (of metal halides, carbonyls and RuO₄), all four methods put the way from the gaseous precursor to the film too far uphill, by a mean 1.6 to 1.9 eV a molecule (47% to 57% of the mean size). Their spread doesn't show this error, and how it's shared among the steps is unknown.", "A random 162 steps were searched again on PET-MAD alone, about three times as hard and from another seed. In rev-vdW-DF2 its top was over 0.1 eV lower (about 14% of a typical barrier) in 24, and that much higher in 11. Only 10 of the lower ones were converged saddles that lead to the products, and those were at most 0.5 eV lower.", "As a test of the program alone, VASP made r²SCAN+rVV10 single points on the same structures for 1099 steps of smaller fragments without spin. Its barriers differed from our DFT code's by a mean 0.004 eV (0.6% of their mean size), and by at most 0.03."], "outcome": "The top is a saddle that was converged on DFT's forces, with a negative curvature along its mode. DFT relaxations from its two sides gave the structures before and after it. Those could stop at 0.05 eV/Å, so either may be a shelf and no true minimum.", "top_above_the_reactants_eV": {"rev-vdW-DF2": 0.24, "r²SCAN+rVV10": 0.33, "optB88-vdW": 0.28, "RPBE": 0.6, "range": "0.36 eV, 99% of their mean size (0.09 eV without RPBE)"}, "reaction_energy_eV": {"rev-vdW-DF2": -0.17, "r²SCAN+rVV10": -0.18, "optB88-vdW": -0.09, "RPBE": 0.24, "range": "0.42 eV, 247% of their mean size (0.09 eV without RPBE)", "signs": "differ, but only by RPBE's"}, "rates": {"about": "By transition-state theory, at kT/h over the highest in free energy of the top and the two sides, with no tunnelling, diffusion or count of equivalent paths. Where two fragments meet, a constant is per site, and is to be multiplied by both coverages. The adsorbate's atoms vibrate harmonically on a rigid slab, with imaginary modes and those under 50 cm⁻¹ raised to that, which understates the entropy of what is loosely bound.", "°C": [200, 300, 400], "forward": {"rev-vdW-DF2_zero_point_change_to_the_top_eV": -0.02, "rev-vdW-DF2_prefactor_over_the_top_at_300_°C_per_s": "1.1e+12", "log10_rate_constant_per_s": {"rev-vdW-DF2": [9.6, 10.1, 10.4], "r²SCAN+rVV10": [8.7, 9.3, 9.7], "optB88-vdW": [9.2, 9.7, 10.1], "RPBE": [5.8, 6.9, 7.7], "range": [3.8, 3.2, 2.7], "range_without_RPBE": [0.9, 0.8, 0.7]}}, "backward": {"rev-vdW-DF2_zero_point_change_to_the_top_eV": 0.0, "rev-vdW-DF2_prefactor_over_the_top_at_300_°C_per_s": "2.0e+12", "log10_rate_constant_per_s": {"rev-vdW-DF2": [7.8, 8.6, 9.2], "r²SCAN+rVV10": [6.8, 7.8, 8.4], "optB88-vdW": [8.3, 9.0, 9.5], "RPBE": [8.5, 9.1, 9.6], "range": [1.7, 1.3, 1.2], "range_without_RPBE": [1.5, 1.2, 1.1]}}}, "in_rev-vdW-DF2": {"apart": {"AlHBr*": "Al to 4 W; H to 1 W", "AlH*": "Al to 4 W; H to 1 W", "Br*": "Br to 3 W"}, "along_the_path": {"before": {"eV_against_the_top_on_the_structures_mesh": -0.05, "parting_Al1–Br2_Å": 2.46, "bonded": "Al to 4 W; Br to 1 W; H to 1 W"}, "top": {"eV_against_the_top_on_the_structures_mesh": 0.0, "parting_Al1–Br2_Å": 2.73, "bonded": "Al to 4 W; Br to 1 W; H to 1 W"}, "after": {"eV_against_the_top_on_the_structures_mesh": -0.42, "parting_Al1–Br2_Å": 4.0, "bonded": "Al to 4 W; Br to 3 W; H to 1 W"}}, "at_the_top": {"bonds_to_the_slab_Å": {"Al1–W(s)": [2.59, 2.65, 2.82, 3.25], "Br2–W(s)": [2.67], "H3–W(s)": [1.86]}, "own_bonds_Å": {"Al1–Br2": 2.73, "Al1–H3": 1.78}, "bader_charge_e": -0.11, "bader_charges_e": {"Al1": 1.08, "Br2": -0.59, "H3": -0.61}, "work_function_eV": {"clean": 5.02, "with_it": 4.79}, "d_band_centre_of_the_bonded_atoms_when_clean_eV": 0.0, "largest_move_of_a_slab_atom_Å": 0.08, "wavenumbers_cm-1": "59i 43 109 160 205 268 376 1118 1368", "structure_Å": "Al1 0.00 0.00 2.05; Br2 -2.37 1.26 2.56; H3 -0.98 -1.48 1.89; W(s) 2.05 -1.50 0.03; W(s) 1.17 1.11 0.02; W(s) -0.72 -1.57 0.05; W(s) -1.61 1.09 0.01"}}, "run_times": ["a search for a fragment's poses with the learned potential PET-MAD (67 atoms): 110 s on 16 vCPUs (AMD EPYC).", "a search for a step's saddles with the learned potential PET-MAD (67 atoms): 761 s on 16 vCPUs (Intel Xeon).", "rev-vdW-DF2 search for a saddle and its ends in our DFT code, with the learned potential PET-MAD choosing the steps, 2 runs (67 atoms): 709 to 4,110 s each on 16 vCPUs (Intel Xeon).", "rev-vdW-DF2 relaxation of a slab in our DFT code (64 atoms): 78 s on 16 vCPUs (Intel Xeon).", "rev-vdW-DF2 single point on a slab in our DFT code, with a search for lower electronic states, 3 runs (64 to 67 atoms): 35 to 337 s each on 16 vCPUs (AMD EPYC).", "r²SCAN+rVV10 single point on a slab in our DFT code, with a search for lower electronic states, 2 runs (64 to 67 atoms): 134 to 196 s each on 16 vCPUs (AMD EPYC, Intel Xeon).", "optB88-vdW single point on a slab in our DFT code, with a search for lower electronic states, 2 runs (64 to 67 atoms): 60 to 75 s each on 16 vCPUs (AMD EPYC, Intel Xeon).", "RPBE single point on a slab in our DFT code, with a search for lower electronic states, 2 runs (64 to 67 atoms): 30 to 36 s each on 16 vCPUs (AMD EPYC).", "searches for saddles and their ends with a learned potential, and not DFT (67 atoms): 15 s on one shared H100.", "rev-vdW-DF2 force constants of an adsorbate by finite differences in our DFT code (67 atoms): 838 s on 16 vCPUs (AMD EPYC)."]}